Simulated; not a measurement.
{"formula": "Zr4AgZn5", "space_group": "P4/mmm", "property": "optical response and colour of a metal", "method": {"name": "r²SCAN", "program": "dft", "known_error": "In our tests on 21 metals, its reflectance near 633 nm missed the measured one by 4 percentage points in the median, but by 19 to 28 in copper, TiN and AuAl₂, and in an earlier test by 38 in VN."}, "notes": ["The spectrum is that of independent particles, without local fields or spin–orbit coupling. The free electrons' damping isn't calculated, but taken as 0.1 eV. The transitions between bands are smeared by 0.1 eV, and their lifetimes, which would smooth peaks and dips, are left out.", "A reflectance is a flat surface's at normal incidence, and the colour is that of its mirror reflection in daylight. They and ε are means over polarisations. The film is free-standing and has that mean ε, and the sunlight is AM1.5G. The sphere is far smaller than the wavelength, and a value for a range is a mean over photon energy.", "The lowest plasmon is taken as the first energy at which ε₁ rises through zero with an ε₂ under 2, or under 5 if that zero is sharp. The strongest peak of energy loss can lie far higher. Over 8 eV ε₁ often grazes zero, so the plasmon can be many eV wide, and another zero could have counted. Its energy hasn't been tested against measurement."], "structure": {"cell": {"a": 3.261, "c": 16.723}, "sites": [["Zr", "2g", 0, 0, 0.1923], ["Zr", "2g", 0, 0, 0.3986], ["Ag", "1a", 0, 0, 0], ["Zn", "1d", 0.5, 0.5, 0.5], ["Zn", "2h", 0.5, 0.5, 0.088], ["Zn", "2h", 0.5, 0.5, 0.297]], "relaxed_in": "r²SCAN", "starting_structure": "a calculated one from the Alexandria database"}, "values": {"unscreened_plasma_energy_of_free_electrons_eV": 2.55, "least_unscreened_plasma_energy_over_polarisations_eV": 1.57, "polarisation_of_plasmon_and_onset": "across c", "lowest_plasmon_eV": 14.56, "interband_onset_eV": null, "reflectance_percent": {"450 nm": 52, "550 nm": 57, "633 nm": 55, "650 nm": 55}, "permittivity_at_633_nm": {"ε1": 2.9, "ε2": 22}, "interband_ε2": {"0.5 eV": 52, "0.75 eV": 54, "1 eV": 42, "1.25 eV": 36, "1.5 eV": 28, "2 eV": 23, "3 eV": 16, "5 eV": 6.7}, "colour_CIELAB": {"L*": 80, "a*": -2, "b*": 4, "C*": 4}, "sunlight_absorbed_by_an_opaque_piece_percent": 42, "daylight_through_a_10_nm_film_percent": 20, "width_of_hyperbolic_range_eV": 0.0, "absorption_of_a_small_sphere_in_water_um2_per_um3": {"400 to 700 nm": 14, "700 to 1350 nm": 4.5}, "mean_interband_ε2_from_800_to_2500_nm": 42}, "ground_state": {"method": "r²SCAN", "program": "dft", "energy_above_hull_meV_per_atom": 64, "magnetic_order": "none"}, "notes_on_the_results": {"notes": ["The free electrons' plasma energy is 2.55 eV (2.9 across c and 1.6 along c). The plasmon is given for light polarised across c, where the crystal conducts best. That polarisation's ε₁ first rises through zero at 0.41 eV, but with an ε₂ of 44 that is too damped to count as a plasmon. The lowest zero that is sharp, or has little loss, is the plasmon at 14.56 eV.", "For light polarised across c, the ε₂ of the transitions between bands is already over 1 at 0.3 eV, the lowest energy that is looked at, so no onset is given. A clear window, in which it stays under 1 just above the plasmon, is looked for only where the plasmon lies under 5 eV.", "At 633 nm, by axis, ε is 7.2 + 24i across c and −5.6 + 18i along c. Depending on the polarisation, it reflects 53% across c and 59% along c, a contrast of 6 points.", "The absorption of a small sphere of it in water has no strong, clear peak between 0.5 and 5 eV, but rises to 68 μm² per μm³ by 5 eV. The sphere's plasmon needs ε₁ near −3.5 and a small ε₂.", "From 3.92 eV to 5.66 eV, ε₁ is negative for one polarisation and positive for another, and that is the widest of several such stretches. But to count as hyperbolic it has to be larger in size than ε₂ in both, and no such range is 0.05 eV wide. Within that stretch it comes nearest at 5.00 eV, where ε is −1.7 + 6.5i across c and 1.2 + 7.3i along c."]}, "run_times": {"this_property": ["r²SCAN single point with independent-particle optics (10 atoms, 507 k-points, 139 bands, k·p interpolation between the k-points): 1.7 min on 4 vCPUs (AMD EPYC)."]}}